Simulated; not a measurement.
{"formula": "PtAg3", "space_group": "P-6m2", "property": "electric field gradients and quadrupole couplings", "method": {"name": "r²SCAN", "program": "our DFT code", "known_error": "In our tests on 74 crystals, 83 quadrupole couplings of various elements lay typically 10% from the measured ones, and within 25% four times in five, though small ones can be far off."}, "notes": ["The gradients are for atoms at rest. Vzz is the tensor's principal value of largest size. A site's number counts its element's sites in the structure's order. The gradients are calculated with harder PAW data than usual, which can change the gradients at elements other than Pt by about a tenth.", "Spin–orbit coupling is left out, which can move the gradients at and beside Pt. In our tests it moved some heavy elements' by next to nothing, and Bi's in Bi₂Se₃ by over half.", "The gradient at Pt is what is left of large parts that cancel. In our repeats of gradients over 0.3 × 10²¹ V/m² that passed our other checks, our DFT code's and VASP's sizes differed by over a quarter at 3 of 36 sites of Pd and 12 of 55 of Pt."], "caution": "Some of these results are doubtful; see the notes after them.", "structure": {"cell": {"a": 2.829, "c": 9.562}, "sites": [["Pt", "1a", 0, 0, 0], ["Ag", "1b", 0, 0, 0.5], ["Ag", "2h", "1/3", "2/3", 0.2479]], "relaxed_in": "r²SCAN", "starting_structure": "a calculated one from the Alexandria database"}, "values": {"sites": {"Ag1": {"Vzz_1e21_V_per_m2": null}, "Ag2": {"Vzz_1e21_V_per_m2": -3.33, "asymmetry": 0.0}}}, "ground_state": {"method": "r²SCAN", "program": "our DFT code", "energy_above_hull_meV_per_atom": 14, "magnetic_order": "none"}, "notes_on_the_results": {"notes": ["In 10²¹ V/m², Vzz comes out as −0.11 (asymmetry 0.00) at Ag1. That isn't given as a value, since it changes much with the k-points.", "At Pt, a coarser mesh of k-points changes the gradient by 9%.", "By Löwdin's projections, Pt's d orbitals hold 9.12 electrons, and dxy + dx²−y² − (dxz + dyz)/2 − dz² is −0.25, with z along the axis of Vzz. These counts move charge from anions to cations, so they compare only between sites with like neighbours, and to about 0.03 electron. A positive imbalance makes Vzz more positive, but uneven p orbitals, which aren't counted, often outweigh it.", "At Ag2, a coarser mesh of k-points may change the gradient by up to a quarter, or by 0.04 × 10²¹ V/m² where it is small."]}, "run_times": {"this_property": ["Our DFT code, r²SCAN single point with electric field gradients (4 atoms, 18,252 k-points, 800 eV cutoff): 53 s on 16 vCPUs (Intel Xeon).", "Our DFT code, r²SCAN single point with electric field gradients (4 atoms, 7,569 k-points, 800 eV cutoff): 80 s on 4 vCPUs (Intel Xeon).", "Our DFT code, r²SCAN single point (4 atoms, 3,703 k-points): 53 s on 4 vCPUs (Intel Xeon).", "Together these used 23 vCPU-minutes."]}}